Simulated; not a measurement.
{"formula": "FeP4", "space_group": "P2_1/c", "property": "the gap and the moments in a hybrid functional", "method": {"name": "a hybrid functional, starting from the crystal as relaxed in r²SCAN", "program": "dft", "settings": {"hybrid": "B3LYP"}, "run_in": "B3LYP", "as_run": ["The DFT code calculated the crystal as relaxed in r²SCAN, with no atom moved, in B3LYP, which has 20% exact exchange at every range, with parameters fitted to molecules."], "in_general": "Bands and any moments are made self-consistent in the hybrid from the ground state's magnetic order, with atoms held and without spin–orbit coupling. The less a crystal screens, the more exact exchange it needs. In our tests against 125 nonmagnetic solids' measured gaps, HSE06 was mostly nearer where PBE0 gave under 5 eV, which averaged 0.5 too wide. PBE0 was nearer above. Beyond 6.5 eV both fell short. The DFT code gives the levels and the moments, and our own scripts find the band edges among them.", "caveats": ["If this gap lies between the filled and the empty d levels of Fe, a hybrid may overstate it, since in pyrite HSE06 sets such levels over 1 eV farther apart than GW does (Zhang and Jiang, 2021, Front. Chem. 9, 747972)."]}, "notes": ["The DFT code calculated the crystal as relaxed in r²SCAN, with no atom moved, in B3LYP, which has 20% exact exchange at every range, with parameters fitted to molecules."], "values": {"band_gap_by_B3LYP_in_eV": 2.46}, "structure": {"cell": {"a": 4.615, "b": 13.641, "c": 6.997, "beta": 101.57}, "sites": [["Fe", "2a", 0, 0, 0], ["Fe", "4e", 0.1426, 0.1695, 0.3812], ["P", "4e", 0.0725, 0.7249, 0.8644], ["P", "4e", 0.1961, 0.5535, 0.2506], ["P", "4e", 0.2636, 0.6129, 0.6953], ["P", "4e", 0.3455, 0.1072, 0.1465], ["P", "4e", 0.3686, 0.056, 0.5706], ["P", "4e", 0.4927, 0.2195, 0.9686]], "relaxed_in": "r²SCAN", "starting_structure": "a calculated one from the Materials Project"}, "notes_on_the_results": {"notes": ["Band gap (B3LYP): 2.46 eV, indirect, from the zone-boundary point k = (0.5, 0, 0) to a point near k = (0.22, 0, −0.28). The least direct gap is 2.59 eV, at a point near k = (0.22, 0, −0.32). If this gap lies between the filled and the empty d levels of Fe, a hybrid may overstate it, since in pyrite HSE06 sets such levels over 1 eV farther apart than GW does (Zhang and Jiang, 2021, Front. Chem. 9, 747972). r²SCAN's own gap is 1.23 eV, from a point near k = (0.18, 0, −0.43) to a point near k = (0.22, 0, −0.28), and its least direct gap is 1.26 eV. Here k is in the reciprocal axes of the conventional cell."]}, "run_times": {"this_calculation": ["B3LYP single point with band energies (30 atoms, 36 k-points, bands at 9 k-points): 1.9 min on 32 vCPUs (Intel Xeon)."]}}